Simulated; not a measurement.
{"step": "AlCl3* → AlCl2* + Cl*", "covered_by": "Me-amd*, 5 in the cell, or 3.0 a nm²", "abbreviations": {"Me-amd": "N,N'-dimethylacetamidinate, C4H9N2"}, "face": "NiAl(110)", "about": "Part of a network of reactions for the thermal atomic layer deposition of NiAl on itself. The slab was cut from the crystal at rev-vdW-DF2's lattice (a = 2.881 Å), and is 6.2 Å thick, with its lowest 50% of atoms held and Al and Ni outermost. In rev-vdW-DF2 it had the lowest surface energy of 8 endings of 5 low-index faces that aren't polar, each in its smallest cell, at chemical potentials midway between those of the film's equilibria with its two neighbouring solids. In rev-vdW-DF2's tests of this slab with Cl, CO and an adatom, a finer k-mesh than the energies' moved an energy of adsorption by up to 0.02 eV (1.2%), a wider cell (where the site was the same) by 0.01 eV (1.1%), and more held layers by 0.04 eV (2.9%), where the percentages are of those energies' mean size.", "method": "Plane-wave PAW DFT in our DFT code. rev-vdW-DF2 made the structures and vibrations, from starts that learned potentials proposed, and r²SCAN+rVV10, optB88-vdW and RPBE are single points on those structures. optB88-vdW is close kin to rev-vdW-DF2, so their agreement shows little. RPBE has no dispersion, so it binds large fragments too weakly, to the slab and to each other. A star marks what is adsorbed. Energies are electronic, with no zero-point energy unless they say so. PET-MAD ran with D3 dispersion. The slab is Al56Ni56, with its lowest 56 atoms held, in a cell of 1.64 nm² by 25 Å, with a dipole correction. Its k-mesh is 2×2 shifted for structures and 3×3 for energies, which are extrapolated from a Gaussian smearing of 0.2 eV. Each energy had a search for lower electronic states. rev-vdW-DF2's also tested for a magnet, and the other methods have spin only where it found one. In a bond or a structure the slab's atoms are marked (s) and the layer's (l), and z is from the slab's highest atom under the layer alone. Atoms count as bonded within 1.22 times the sum of their covalent radii plus 0.1 Å, and hollows of different stacking aren't told apart. Wavenumbers are with the slab held still, so by the reduced mass the stretch of a bond to one of its atoms is too low, by up to about half where that atom is much the lighter. The layer is held still too, so the stretch of a heavy atom's bond to one of its light atoms can be several times too low. The layer's copies are spectators, and whatever the equation names is added to them. Every structure has that same count, which stay whole on the slab but are arranged anew, and its energy is taken against the layer alone, as its own search arranged it, which needn't be the lowest way. What is added can squeeze the spectators into the rest of a small cell, which can cost more than on a wide face at this coverage. Only a metal atom that is added, bare or in a complex, may bond to spectators, and not if one of its ligands is their like. Any other bond to one counts as another species, and so as another step. Whether such a layer would form, or last at a process's temperature, isn't tested here. Each reactant and product is at its lowest found, in a cell of its own with the whole layer. But AlCl3* was sought by landing the free molecule, so a lower form may lie behind a barrier. A path may pass through such a form, and the values still count from the given one.", "the_layer_alone_in_rev-vdW-DF2": {"copies_by_their_bonds": {"N to 1 Al (×2)": 3, "N to 1 Al; N to 1 Ni": 2}}, "search": "The learned potential PET-MAD began 18 scans and 40 guesses with the bonds half made, tried tops in 64 further arrangements of the spectators, and refined the lowest. DFT tried 3 of its lowest paths, and a lower one may exist. Moves between sites, of the spectators too, are taken to be faster than the step.", "known_errors": ["Against 15 barriers of small molecules on Ru, Rh, Ir and NiAl, derived from measurements (three are those of functionals that match molecular beams, one of them RPBE), the mean absolute error was 0.41 eV (46% of the mean size) in rev-vdW-DF2, 0.50 (55%) in r²SCAN+rVV10, 0.35 (39%) in optB88-vdW and 0.16 (18%) in RPBE. On average rev-vdW-DF2 put the 7 from the gas 0.56 eV (77%) too low, the 5 splittings on the surface 0.29 eV (31%) too low and the 3 recombinations 0.28 eV (22%) too high. In rev-vdW-DF2, 29 differences between them of over 0.2 eV (0.87 on average) were 58% off, and 86% had the right sign. So rev-vdW-DF2 missed our pass mark (0.2 eV and 25%, with differences under 50% off and 85% right in sign). RPBE met it. Trends between faces are barely tested. No measured case had a halogen, a precursor or a large ligand, or was on Mo or a silicide.", "In all 26 whole reactions that were checked against tabulated enthalpies (of metal halides, carbonyls and RuO₄), all four methods put the way from the gaseous precursor to the film too far uphill, by a mean 1.6 to 1.9 eV a molecule (47% to 57% of the mean size). Their spread doesn't show this error, and how it's shared among the steps is unknown.", "That check is of clean faces. Among spectators only two values were checked, water's binding among O on Ru and CO's barrier to burning among O on Rh (with 0.44 of a layer, against the measured 0.5), and the mean absolute error was 0.18 eV (20% of the mean size) in rev-vdW-DF2, 0.33 (37%) in r²SCAN+rVV10, 0.18 (21%) in optB88-vdW and 0.27 (30%) in RPBE. These are too few for a pass.", "A lower arrangement may exist. A fragment that is no step's reactant has seldom had such a start.", "Of 161 random states and tops on covered faces, a search twice as long from another seed found one lower by over 0.1 eV for 29 (18%), by 1.12 eV at most, and only a higher one for 25. It found one for 1 of the 2 that had none.", "In 14 random cases with no spin in the narrower cells, VASP's r²SCAN+rVV10 gave the saddles' heights over their two ends within 0.008 eV of this program's on average (1.0% of their mean size), and 0.04 eV at worst."], "outcome": "The top is a saddle that was converged on DFT's forces, with a negative curvature along its mode. DFT relaxations from its two sides gave the structures before and after it. Those could stop at 0.05 eV/Å, so either may be a shelf and no true minimum.", "top_above_the_reactants_eV": {"covered": {"rev-vdW-DF2": 0.15, "r²SCAN+rVV10": 0.13, "optB88-vdW": 0.19, "RPBE": 0.24, "range": "0.11 eV, 62% of their mean size (0.06 eV without RPBE)"}, "clean": {"rev-vdW-DF2": 0.35, "r²SCAN+rVV10": 0.31, "optB88-vdW": 0.4, "RPBE": 0.47}}, "top_above_the_free_molecule_eV": {"covered": {"rev-vdW-DF2": -0.74, "r²SCAN+rVV10": -1.22, "optB88-vdW": -0.72, "RPBE": 2.23, "range": "3.45 eV, 281% of their mean size (0.50 eV without RPBE)", "signs": "differ, but only by RPBE's"}, "clean": {"rev-vdW-DF2": -1.34, "r²SCAN+rVV10": -1.52, "optB88-vdW": -1.33, "RPBE": -0.32}}, "rise_of_the_top_from_the_clean_face_eV": {"rev-vdW-DF2": 0.6, "r²SCAN+rVV10": 0.3, "optB88-vdW": 0.61, "RPBE": 2.54, "range": "2.24 eV, 221% of their mean size (0.31 eV without RPBE)", "signs": "agree"}, "rates": {"about": "By transition-state theory, at kT/h over the highest in free energy of the top and the two sides, with no tunnelling, diffusion or count of equivalent paths. Where two fragments meet, a constant is per site, and is to be multiplied by both coverages. The adsorbate's atoms vibrate harmonically on a rigid slab, with imaginary modes and those under 50 cm⁻¹ raised to that, which understates the entropy of what is loosely bound. They leave out the layer's own vibrations and the entropy of its arrangements. The products apart have no energy here, so no rise to them is counted.", "°C": [200, 300, 400], "forward": {"rev-vdW-DF2_zero_point_change_to_the_top_eV": -0.01, "rev-vdW-DF2_prefactor_over_the_top_at_300_°C_per_s": "2.8e+12", "log10_rate_constant_per_s": {"rev-vdW-DF2": [11.0, 11.3, 11.5], "r²SCAN+rVV10": [11.2, 11.4, 11.6], "optB88-vdW": [10.5, 10.9, 11.1], "RPBE": [10.0, 10.4, 10.7], "range": [1.2, 1.0, 0.9], "range_without_RPBE": [0.7, 0.5, 0.5]}}, "from_the_gas": {"about": "Of an ideal gas that is trapped at every collision, and then either leaves or takes this step, on 15 sites a nm². It assumes a free way to where the path begins, which may be a ready hole in the layer, so the real chance may be orders of magnitude lower.", "collisions_per_site_and_s_at_10_Pa": [7000.0, 6400.0, 5900.0], "log10_chance_per_collision_if_the_way_in_is_free": {"rev-vdW-DF2": [0.0, 0.0, -0.1], "r²SCAN+rVV10": [0.0, 0.0, 0.0], "optB88-vdW": [0.0, 0.0, -0.1], "RPBE": [-29.0, -24.6, -21.6], "range": [29.0, 24.6, 21.6], "range_without_RPBE": [0.0, 0.0, 0.1]}}}, "in_rev-vdW-DF2": {"apart": {"AlCl3*": "Al to 2 Al and 1 Ni; Cl to 1 Al"}, "along_the_path": {"before": {"eV_against_the_top_on_the_structures_mesh": -0.13, "parting_Al1–Cl2_Å": 2.33, "bonded": "Al to 2 Al and 1 Ni; Cl to 1 Al"}, "top": {"eV_against_the_top_on_the_structures_mesh": 0.0, "parting_Al1–Cl2_Å": 2.77, "bonded": "Al to 1 Al and 1 Ni; Cl to 1 Al"}, "after": {"eV_against_the_top_on_the_structures_mesh": -0.1, "parting_Al1–Cl2_Å": 3.44, "bonded": "Al to 1 Al and 1 Ni; Cl to 1 Al and 1 Ni; Al to a spectator's N"}}, "at_the_top": {"bonds_to_the_slab_Å": {"Al1–Ni(s)": [2.36], "Al1–Al(s)": [3.07], "Cl2–Al(s)": [2.36]}, "own_bonds_Å": {"Al1–Cl2": 2.77, "Al1–Cl3": 2.2, "Al1–Cl4": 2.2}, "bader_charge_e": -0.4, "bader_charges_e": {"Al1": 2.04, "Cl2": -0.8, "Cl3": -0.82, "Cl4": -0.82}, "work_function_eV": {"the_layer_alone": 2.57, "with_it": 3.2}, "wavenumbers_cm-1": "56i 79 97 98 113 133 148 162 211 226 413 425", "to_the_nearest_spectators_Å": ["Al1–N(l) 2.51", "Cl2–H(l) 2.67", "Cl2–H(l) 2.73"], "structure_Å": "Al1 0.00 0.00 1.88; Cl2 0.39 -2.74 2.03; Cl3 1.72 0.14 3.24; Cl4 -1.60 -0.20 3.38; Al(s) -0.25 2.30 -0.13; Ni(s) -0.31 -0.16 -0.45; Al(s) -0.36 -2.65 -0.20; N(l) -0.16 2.50 1.85; H(l) -2.01 -3.26 3.07; H(l) -0.23 -5.28 1.27"}}, "notes": ["Some of the clean face's values are from a cell of another width.", "In RPBE the reactant lies above the free molecule at this structure, so barriers and rates from that state mean little there."], "doubts": ["The barrier to getting through the layer from the gas has no estimate here, and may be what limits this step."], "run_times": ["a search for a fragment's layers with the learned potential PET-MAD (232 atoms): 5,653 s on 16 vCPUs (AMD EPYC).", "anneals by molecular dynamics, and relaxations with a learned potential, and not DFT (187 atoms): 115 s on one shared H100.", "relaxations with a learned potential, and not DFT (187 atoms): 2 s on one shared H100.", "rev-vdW-DF2 relaxation of a slab in our DFT code, 4 runs (187 atoms): 603 to 899 s each on 16 vCPUs (AMD EPYC).", "rev-vdW-DF2 single point on a slab in our DFT code, with a search for lower electronic states, 3 runs (187 to 191 atoms): 85 to 566 s each on 16 vCPUs (AMD EPYC, Intel Xeon).", "a search for a fragment's poses with the learned potential PET-MAD (116 atoms): 1,309 s on 16 vCPUs (Intel Xeon).", "a search for a step's saddles with the learned potential PET-MAD, 2 runs (116 to 191 atoms): 1,038 to 3,211 s each on 16 vCPUs (AMD EPYC, Intel Xeon).", "a search for a fragment's poses among spectators with the learned potential PET-MAD (191 atoms): 3,653 s on 16 vCPUs (Intel Xeon).", "rev-vdW-DF2 search for a saddle and its ends in our DFT code, with the learned potential PET-MAD choosing the steps (191 atoms): 1,458 s on 16 vCPUs (AMD EPYC).", "r²SCAN+rVV10 single point on a slab in our DFT code, with a search for lower electronic states, 2 runs (187 to 191 atoms): 300 to 417 s each on 16 vCPUs (AMD EPYC).", "optB88-vdW single point on a slab in our DFT code, with a search for lower electronic states, 2 runs (187 to 191 atoms): 108 to 141 s each on 16 vCPUs (AMD EPYC).", "RPBE single point on a slab in our DFT code, with a search for lower electronic states, 2 runs (187 to 191 atoms): 83 to 101 s each on 16 vCPUs (AMD EPYC).", "rev-vdW-DF2 force constants of an adsorbate by finite differences in our DFT code (191 atoms): 1,383 s on 16 vCPUs (Intel Xeon)."]}